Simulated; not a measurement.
{"film": "amorphous Ga₂O₃", "defect": "one added H", "method": "Plane-wave PAW DFT in VASP 6.6.1, with the potentials In_d, Ga_d_GW, Zn, O and H, at 450 eV, in a periodic amorphous cell of about 72 metal atoms, made self-consistent at the one k-point (¼, ¼, ¼). Each run begins with a rough one in PBEsol, which in a charged cell gives a BRMIX warning, as it starts from neutral atoms. Every run is a single point at a structure that r²SCAN relaxed in our DFT code, in a cell that a learned potential had quenched. A defect's structure is a minimum from a search about one site. It needn't be the lowest there, nor its charge the stable one. The cell has one defect for about 100 O, and a uniform background cancels any charge. Its O are matched to the perfect film's by the least movement, which also names any vacant site, and a distance from the defect is from the nearest of that site and its H. r²SCAN and LAK are meta-GGAs, and HSE06 is a screened hybrid. A shift is a core electron's binding energy, as XPS sees it, less its element's mean in the perfect cell. An initial-state shift has no hole, and is that of the depth of r²SCAN's 1s level, for the metals too. A shift with the hole comes from the cost in total energy of taking an electron from one atom's O 1s, In 3d, Ga 2p or Zn 2p shell and out of the cell, while the valence electrons relax, without spin, and the atoms and the other core electrons are held. That cost less the 1s level's depth is set against its mean over eight O, or two atoms of that metal, drawn at random from the perfect cell, and the difference is added to the initial-state shift. A defect's cell is aligned with the perfect one on the levels of the half of the atoms that lie furthest from the defect. The atoms described are any hydroxyl's O, the nearest metal to any H on metal and, where electrons are trapped, the nearby metal or pair of metals whose spheres gain most s electrons in r²SCAN. Beside an H, those must also match the metals that hold the electrons in our DFT code. If that leaves no O or no metal, the most changed one is added, which is that within 4 Å whose 1s level the defect moves most, up or down. In, Ga and Zn count as bonded to O within 2.65, 2.35 and 2.5 Å, and to H within 2.45, 2.2 and 2.25, and H to O within 1.3.", "film's_making": "The film is modelled by 8 cubic, periodic and stoichiometric cells of 180 atoms, with no surface and no hydrogen of their own. A learned potential cooled each from a melt, at 10 K/ps from 1,900 to 700 K, at no pressure. r²SCAN relaxed the cells to zero pressure, though a cube keeps a shear stress of about 1 GPa, and aged them: it put a vacancy (neutral, and +2) or a proton at each O, or a hydride beside each metal atom, relaxed, undid that and relaxed again, and kept any form that was over 0.04 eV lower with no O–O or metal–metal bond. A wider search can still find lower ones. A sputtered or ALD film isn't made so, and its structure may differ.", "known_errors": "An initial-state shift can have the wrong sign beside a defect: in our first 450 or so defects, r²SCAN's hole added 0.4 to 1.0 eV at a hydroxyl, and took 0.3 to 1.0 eV from a metal with trapped electrons, 0.2 ± 0.1 from a hydride's metal and 0.1 ± 0.2 from an O beside a vacancy. Beside a charged defect that was alone, with no free carriers, the shifts would be roughly 0.2 eV higher for each positive charge and lower for each negative one, which can be 100% of them, and that isn't added. The few drawn atoms leave the zero of the shifts with a hole unsure by about 0.04 eV, or 8% of a shift of 0.5 eV. In five defects' cells, a cutoff of 600 eV or four k-points moved r²SCAN's shifts by at most 0.01 eV, or 2% of their mean size. Between gases, such shifts were within about 5% of those of PySCF with all electrons, though each metal had only two or three gases. No larger cell was tried, and no second code has repeated a film.", "lab_check": "Against hydroxyls' measured O 1s shifts in eight crystalline hydroxides and oxyhydroxides, r²SCAN's were 14% (0.16 eV) off on average, mostly too small, which passes our bar of 25%. LAK's and HSE06's were 12% off. In amorphous InGaZnO₄, ZnGa₂O₄ and ZnAl₂O₄, seven separations of O 1s from a metal's line, less the same in that metal's own oxide, were 92% (0.23 eV) off in r²SCAN, which misses that bar, though the sources themselves scatter by 0.1 to 0.3 eV. The shifts of metal–metal bonds in GaSe and InSe had the right sign and were 33% too small, but are too few for a test. No shift at a vacancy or a hydride was checked.", "series": "XPS shifts: added H atoms in amorphous Ga₂O₃", "cell": {"name": "cell 8, site 156", "atoms_with_no_defect": "Ga72 O108", "side_Å": 12.96, "film's_density_g/cm³": 5.26}, "charge": "−1", "hydrogen_is": "H on metal", "atoms_within_4_Å_of_the_defect_or_described_below,_by_their_numbers_in_this_cell,_xyz_in_Å": "H 180: 0.00 0.00 0.00; Ga 21: -0.32 1.20 -1.05; Ga 14: -1.01 -1.06 1.10; O 91: -2.39 -0.02 0.33; O 159: 0.69 -1.50 1.82; O 116: 1.40 1.11 -1.76; O 103: -1.63 0.60 -2.25; O 139: -0.46 2.94 -0.50; O 164: 1.20 1.36 2.43; O 97: 0.25 -3.20 -0.35; O 156: -1.78 -0.47 2.72; Ga 70: 2.46 -0.41 -2.14; Ga 50: -2.97 -0.37 -1.37; O 78: 2.45 -1.94 -1.25; Ga 39: 1.56 -0.38 3.04; O 173: -2.04 -2.65 0.89; Ga 45: 1.31 -3.17 1.17; Ga 63: -1.01 3.48 1.18; O 110: -1.41 2.43 2.61; Ga 56: -3.31 0.54 1.99; O 90: 2.39 3.07 0.19; Ga 29: 2.95 2.30 -1.37", "about_this_form": ["This form came from a search for H on metal, which usually isn't the lowest at this charge: in r²SCAN a hydroxyl beside a metal–metal bond is often lower."], "atoms": [{"line": "O 1s of atom 91", "is": "the most changed O within 4 Å", "neighbours_(and_how_many_O_each_metal_has)": "Ga at 1.83 Å (4 O), Ga at 1.89 Å (4 O), Ga at 1.98 Å (5 O)", "from_the_defect_Å": 2.41, "in_the_perfect_film": "Ga at 1.82 Å (4 O), Ga at 1.90 Å (4 O), Ga at 1.99 Å (5 O)", "moved_from_there_Å": 1.1, "initial-state_shift_in_r²SCAN_eV": -0.3, "of_which_the_change_from_the_perfect_film_eV": -0.75, "shift_with_the_hole_eV": {"r²SCAN": -0.35, "LAK": -0.36, "HSE06": -0.34}}, {"line": "Ga 2p of atom 21", "is": "the nearest metal to an H on metal", "neighbours": "O at 1.83, 1.86 and 1.87 Å; H at 1.63 Å; nearest metal Ga at 3.09 Å", "from_the_defect_Å": 1.63, "in_the_perfect_film": "O at 1.83, 1.85, 1.87, 1.99 and 2.22 Å; nearest metal Ga at 2.88 Å", "moved_from_there_Å": 0.32, "initial-state_shift_in_r²SCAN_eV": 0.21, "of_which_the_change_from_the_perfect_film_eV": 0.24, "shift_with_the_hole_eV": {"r²SCAN": 0.01, "LAK": 0.01, "HSE06": 0.0}}], "other_atoms_within_4_Å": {"columns": "the atom (and its neighbours), its distance from the defect in Å, its initial-state shift in r²SCAN, and the change in that from the perfect film, in eV", "rows": ["Ga 14 (4 O and 1 H, was 4 O) 1.83 0.24 0.04", "O 159 (Ga3) 2.46 0.20 -0.10", "O 116 (Ga4, was Ga3) 2.51 0.21 0.20", "O 103 (Ga3) 2.84 0.11 0.41", "O 139 (Ga3) 3.02 -0.01 0.07", "O 164 (Ga3) 3.03 -0.08 -0.05", "O 97 (Ga3) 3.23 -0.48 0.01", "O 156 (Ga3) 3.29 -0.33 -0.48", "Ga 70 (4 O) 3.29 0.26 0.15", "Ga 50 (4 O) 3.29 -0.27 -0.20", "O 78 (Ga3) 3.36 -0.29 0.01", "Ga 39 (4 O) 3.44 0.08 -0.04", "O 173 (Ga3) 3.46 0.10 -0.18", "Ga 45 (4 O, was 5 O) 3.62 -0.36 0.00", "Ga 63 (4 O) 3.81 -0.12 -0.01", "O 110 (Ga3) 3.83 0.36 -0.11", "Ga 56 (5 O, was 4 O) 3.90 -0.27 -0.32", "O 90 (Ga3) 3.90 -0.05 0.12", "Ga 29 (5 O) 3.98 0.09 0.00"]}, "initial-state_shifts_in_r²SCAN_of_the_cell's_108_O": {"mean_change_from_the_perfect_film_of_the_12_within_4_Å_eV": -0.07, "greatest_eV": {"here": 0.66, "at_the_same_sites_in_the_perfect_film": 0.71}, "number_over_+0.8_eV": {"here": 0, "at_the_same_sites_in_the_perfect_film": 0}}, "rough_addition_to_the_shifts_beside_the_defect_if_it_were_alone,_with_no_background_or_free_carriers,_as_a_point_charge_in_the_film's_calculated_static_permittivity_eV": -0.23, "mean_seconds_for_one_hole_on_16_vCPUs,_with_the_last_two_starting_from_r²SCAN's_orbitals": {"the start in PBEsol": 281, "r²SCAN": 342, "LAK": 326, "HSE06": 2200}, "run_times": ["r²SCAN ground state, with core levels and field gradients, in VASP, 2 runs (180 to 181 atoms): 595 to 736 s each on 16 vCPUs (AMD EPYC).", "single points with a core hole in r²SCAN, then LAK, then HSE06, in VASP, 2 runs (181 atoms): 2,557 to 3,744 s each on 16 vCPUs (AMD EPYC).", "LAK ground state, with core levels and field gradients, in VASP (181 atoms): 588 s on 16 vCPUs (Intel Xeon).", "HSE06 ground state, with core levels and field gradients, in VASP (181 atoms): 2,642 s on 16 vCPUs (AMD EPYC)."]}